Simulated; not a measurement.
{"formula": "LuRhZn4", "space_group": "F-43m", "property": "orbital make-up of the electronic states", "method": {"name": "r²SCAN, with Löwdin's projections of the states", "program": "our DFT code", "known_error": "In our tests on 61 crystals, our DFT code and VASP agreed within 0.05 eV on a centre and 1 point on a share nine times in ten, but another choice of orbitals often changes a share by 10 to 60% of itself, and typically moves a centre by 0.1 eV, or by 0.3 for an early metal's d and 0.7 for a metal's p."}, "notes": ["Our DFT code projects the states on free atoms' orbitals, made orthogonal by Löwdin's method, and our own script averages over energy, so counts and shares are approximate.", "A shell's centre is the mean energy of the middle 80% of its filled states, over all its element's atoms, and its marks are the means around their 10% and 90% points. Its count includes its share of the bonds, so a formally empty shell has one too.", "In our tests against measurement (in arXiv:1505.05245 and arXiv:2007.11150), r²SCAN put the d states of Zn and Cd 1.6 to 3.2 eV too high.", "Energies are from the valence-band top, and states are counted down to −12 eV, or −17 for Lu 5d and Zn 3d. A shell may have gaps between its marks, so its centre is a mean and needn't be a level. Weight in a distant band can pull a mark far out, and the centre too.", "The shares of the highest filled and the lowest empty state are means over any states that are degenerate with them. Those within 0.3 eV can differ, since a flatter band nearby can outweigh that state.", "The d shell of Lu is wide enough to take in part of the neighbours' states, so its weight in the filled states can be too high.", "r²SCAN puts Lu's filled 4f levels too high, so their centre is too shallow.", "These states are calculated without spin–orbit coupling, which would split Lu 4f.", "The remaining notes are on the crystal's structure and ground state.", "In an intermetallic compound, boride, carbide or silicide of a transition metal, the gap in r²SCAN can be too wide as well as too narrow."], "caution": "Some of these results are doubtful; see the notes after them.", "values": {"filled_shells": {"Lu 5d": {"electrons_per_atom": 2.9, "centre_eV": -3.15, "lower_mark_eV": -7.7, "upper_mark_eV": -1.2}, "Lu 4f": {"electrons_per_atom": 14.0, "centre_eV": -5.08, "lower_mark_eV": -5.1, "upper_mark_eV": -5.0}, "Rh 4d": {"electrons_per_atom": 8.6, "centre_eV": -2.52, "lower_mark_eV": -4.0, "upper_mark_eV": -1.5}, "Zn 3d": {"electrons_per_atom": 9.9, "centre_eV": -8.1, "lower_mark_eV": -8.8, "upper_mark_eV": -7.5}}, "shares_within_0.3_eV_of_the_valence_band_top_percent": {"Lu 5d": 30, "Rh 4d": 11, "Zn 3d": 2, "the rest": 57}, "shares_within_0.3_eV_of_the_conduction_band_bottom_percent": {"Rh 4d": 34, "Lu 5d": 6, "Zn 3d": 2, "the rest": 58}, "shares_of_the_highest_filled_state_percent": {"Lu 5d": 34, "Rh 4d": 7, "Zn 3d": 1, "the rest": 58}, "shares_of_the_lowest_empty_state_percent": {"Rh 4d": 46, "Zn 3d": 1, "Lu 5d": 1, "the rest": 51}}, "structure": {"cell": {"a": 7.101}, "sites": [["Lu", "4a", 0, 0, 0], ["Rh", "4c", 0.25, 0.25, 0.25], ["Zn", "16e", 0.6239, 0.6239, 0.6239]], "relaxed_in": "r²SCAN", "starting_structure": "a calculated one from the Alexandria database"}, "ground_state": {"method": "r²SCAN", "program": "our DFT code", "energy_above_hull_meV_per_atom": 0, "magnetic_order": "none"}, "notes_on_the_results": {"notes": ["The rest of the states lies in shells that aren't named, such as most elements' outer s, or in no orbital, as between the atoms. At the valence-band top and conduction-band bottom it is so large that the named shells are a poor description. Most metals' empty p shells aren't projected on, so their neighbours' counts and shares take in part of that weight."]}, "run_times": {"this_property": ["Our DFT code, r²SCAN single point with density of states (6 atoms, 7×7×7 k-mesh, 14×14×14 k-mesh for the density of states): 34 s on 4 vCPUs (Intel Xeon)."]}}